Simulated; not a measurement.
{"formula": "Ba2GaSe4", "space_group": "P2_1/c", "property": "a calculation that gave no result", "of": "relaxed structure and ground state", "method": {"name": "HSE06", "program": "VASP 6.6.1", "in_general": "The crystal is relaxed with density functional theory in VASP, a plane-wave PAW code, using HSE06, a hybrid functional with a quarter of exact exchange at short range, with spin. DFT starts from a learned potential's guess (PET-MAD or PET-OMat) where that lies near the starting structure, and from the starting structure too where the guess goes far. A few collinear magnetic orders are tried wherever a moment survives, and the relaxation keeps the starting symmetry unless such an order lowers it. All this is at 0 K, for perfectly ordered crystals, without zero-point energy, spin–orbit coupling, a Hubbard U or long-range dispersion forces. VASP gives the energies, forces and stresses, and our own optimiser moves the atoms and the cell, with the stress corrected for the finite cutoff."}, "notes": ["Its times may leave out other runs that it had begun."], "structure": {"relaxed_in": null, "starting_structure": "a calculated one from the Materials Project", "before_relaxation": {"space_group": "P2_1/c", "cell": {"a": 13.436, "b": 6.541, "c": 21.035, "beta": 104.29}, "sites": [["Ba", "4e", 0.0275, 0.2315, 0.1876], ["Ba", "4e", 0.1184, 0.2372, 0.462], ["Ba", "4e", 0.3542, 0.7432, 0.4515], ["Ba", "4e", 0.3932, 0.235, 0.2838], ["Ga", "4e", 0.1965, 0.6831, 0.5998], ["Ga", "4e", 0.3849, 0.1769, 0.5982], ["Se", "4e", 0.0793, 0.7272, 0.1644], ["Se", "4e", 0.1108, 0.735, 0.4827], ["Se", "4e", 0.1867, 0.0503, 0.3258], ["Se", "4e", 0.1879, 0.0802, 0.8251], ["Se", "4e", 0.2286, 0.1868, 0.1258], ["Se", "4e", 0.3726, 0.693, 0.1157], ["Se", "4e", 0.3837, 0.2453, 0.4857], ["Se", "4e", 0.4579, 0.7362, 0.3218]]}}, "notes_on_the_results": {"notes": ["The cell is over our size limit for HSE06 in VASP, which counts its volume, electrons and k-points."]}, "run_times": {"this_calculation": ["The learned potential PET-MAD, first guess at the structure, which DFT may not use (56 atoms): 14 s on 4 vCPUs (AMD EPYC).", "VASP, r²SCAN single point, 2 runs (56 atoms): 58 min (4 k-points, spin-polarised, light settings) and 1.7 h (18 k-points) on 16 vCPUs.", "The learned potential PET-OMat, finite-difference Hessian to precondition DFT's relaxation (56 atoms): 16 s on 4 vCPUs (Intel Xeon).", "VASP, r²SCAN relaxation (56 atoms, 4 k-points, 3 steps): 35 min on 32 vCPUs (AMD EPYC).", "Together these used 62 vCPU-hours."]}}